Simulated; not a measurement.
{"step": "Al(Me-amd)(C2H5)* → Al(C2H5)* + Me-amd*", "abbreviations": {"Me-amd": "N,N'-dimethylacetamidinate, C4H9N2"}, "face": "IrAl(110)", "about": "Part of a network of reactions for the thermal atomic layer deposition of IrAl on itself. The slab was cut from the crystal at rev-vdW-DF2's lattice (a = 3.006 Å), and is 6.5 Å thick, with its lowest 50% of atoms held and Al and Ir outermost. In rev-vdW-DF2 it had the lowest surface energy, by only 1 to 3%, of 8 endings of 5 low-index faces that aren't polar, each in its smallest cell, at chemical potentials midway between those of the film's equilibria with its two neighbouring solids. In rev-vdW-DF2's tests of this slab with Cl, CO and an adatom, a finer k-mesh than the energies' moved an energy of adsorption by up to 0.04 eV (2.2%), a wider cell (where the site was the same) by 0.02 eV (1.0%), and more held layers by 0.08 eV (4.1%), where the percentages are of those energies' mean size.", "method": "Plane-wave PAW DFT in our DFT code. rev-vdW-DF2 made the structures and vibrations, from starts that learned potentials proposed, and r²SCAN+rVV10, optB88-vdW and RPBE are single points on those structures. optB88-vdW is close kin to rev-vdW-DF2, so their agreement shows little, and RPBE has no dispersion, so it binds large fragments too weakly. A star marks what is adsorbed. Each fragment is alone in its cell on a clean face, where a film that grows is crowded and rough. Energies are electronic, with no zero-point energy unless they say so. The slab is Al32Ir32, with its lowest 32 atoms held, in a cell of 1.02 nm² by 25 Å, with a dipole correction. Its k-mesh is 2×2 shifted for structures and 3×3 for energies, which are extrapolated from a Gaussian smearing of 0.2 eV. Each energy had a search for lower electronic states. rev-vdW-DF2's also tested for a magnet, and the other methods have spin only where it found one. Wavenumbers are with the slab held still, so by the reduced mass the stretch of a bond to one of its atoms is too low, by up to about half where that atom is much the lighter. Reactants and products are each at their lowest found, and apart, from runs that aren't among those timed here. Atoms count as bonded within 1.22 times the sum of their covalent radii plus 0.1 Å, and hollows of different stacking aren't told apart.", "search": "The learned potential PET-MAD began 32 scans, and refined the lowest, which it also tried at 24 other places. Another learned potential climbed from 32 copies of the lowest tops. DFT tried 2 of the lowest paths, and a lower one may exist. Moves between sites and conformers are taken to be faster than the step. One calculator jumped between all these structures, which is the likely cause of any warning on its trajectory's energy.", "known_errors": ["Against 15 barriers of small molecules on Ru, Rh, Ir and NiAl, derived from measurements (three are those of functionals that match molecular beams, one of them RPBE), the mean absolute error was 0.41 eV (46% of the mean size) in rev-vdW-DF2, 0.50 (55%) in r²SCAN+rVV10, 0.35 (39%) in optB88-vdW and 0.16 (18%) in RPBE. On average rev-vdW-DF2 put the 7 from the gas 0.56 eV (77%) too low, the 5 splittings on the surface 0.29 eV (31%) too low and the 3 recombinations 0.28 eV (22%) too high. In rev-vdW-DF2, 29 differences between them of over 0.2 eV (0.87 on average) were 58% off, and 86% had the right sign. So rev-vdW-DF2 missed our pass mark (0.2 eV and 25%, with differences under 50% off and 85% right in sign). RPBE met it. Trends between faces are barely tested. No measured case had a halogen, a precursor or a large ligand, or was on Mo or a silicide.", "In all 26 whole reactions that were checked against tabulated enthalpies (of metal halides, carbonyls and RuO₄), all four methods put the way from the gaseous precursor to the film too far uphill, by a mean 1.6 to 1.9 eV a molecule (47% to 57% of the mean size). Their spread doesn't show this error, and how it's shared among the steps is unknown.", "A random 162 steps were searched again on PET-MAD alone, about three times as hard and from another seed. In rev-vdW-DF2 its top was over 0.1 eV lower (about 14% of a typical barrier) in 24, and that much higher in 11. Only 10 of the lower ones were converged saddles that lead to the products, and those were at most 0.5 eV lower.", "As a test of the program alone, VASP made r²SCAN+rVV10 single points on the same structures for 1099 steps of smaller fragments without spin. Its barriers differed from our DFT code's by a mean 0.004 eV (0.6% of their mean size), and by at most 0.03."], "outcome": "The top is a saddle that was converged on DFT's forces, with a negative curvature along its mode. DFT relaxations from its two sides gave the structures before and after it. Those could stop at 0.05 eV/Å, so either may be a shelf and no true minimum.", "top_above_the_reactants_eV": {"rev-vdW-DF2": 0.23, "r²SCAN+rVV10": 0.26, "optB88-vdW": 0.25, "RPBE": 0.11, "range": "0.15 eV, 71% of their mean size (0.03 eV without RPBE)"}, "reaction_energy_eV": {"rev-vdW-DF2": -0.02, "r²SCAN+rVV10": -0.04, "optB88-vdW": 0.09, "RPBE": -0.34, "range": "0.43 eV, 351% of their mean size (0.13 eV without RPBE)", "signs": "differ"}, "rates": {"about": "By transition-state theory, at kT/h over the highest in free energy of the top and the two sides, with no tunnelling, diffusion or count of equivalent paths. Where two fragments meet, a constant is per site, and is to be multiplied by both coverages. The adsorbate's atoms vibrate harmonically on a rigid slab, with imaginary modes and those under 50 cm⁻¹ raised to that, which understates the entropy of what is loosely bound.", "°C": [200, 300, 400], "forward": {"rev-vdW-DF2_zero_point_change_to_the_top_eV": -0.02, "rev-vdW-DF2_prefactor_over_the_top_at_300_°C_per_s": "8.6e+12", "log10_rate_constant_per_s": {"rev-vdW-DF2": [10.7, 11.1, 11.4], "r²SCAN+rVV10": [10.3, 10.8, 11.2], "optB88-vdW": [10.4, 10.9, 11.2], "RPBE": [11.9, 12.1, 12.3], "range": [1.6, 1.3, 1.1], "range_without_RPBE": [0.4, 0.3, 0.2]}}, "backward": {"rev-vdW-DF2_zero_point_change_to_the_top_eV": -0.01, "rev-vdW-DF2_prefactor_over_the_top_at_300_°C_per_s": "7.6e+11", "log10_rate_constant_per_s": {"rev-vdW-DF2": [9.4, 9.8, 10.1], "r²SCAN+rVV10": [8.9, 9.4, 9.8], "optB88-vdW": [10.3, 10.6, 10.8], "RPBE": [7.3, 8.1, 8.7], "range": [3.0, 2.5, 2.1], "range_without_RPBE": [1.4, 1.2, 1.0]}}}, "in_rev-vdW-DF2": {"apart": {"Al(Me-amd)(C2H5)*": "Al to 2 Al and 2 Ir; N to 1 Al; N to 1 Ir", "Al(C2H5)*": "Al to 2 Al and 2 Ir", "Me-amd*": "N to 1 Ir (×2)"}, "along_the_path": {"before": {"eV_against_the_top_on_the_structures_mesh": -0.24, "parting_Al1–N13_Å": 2.06, "bonded": "Al to 2 Al and 2 Ir; N to 1 Al; N to 1 Ir"}, "top": {"eV_against_the_top_on_the_structures_mesh": 0.0, "parting_Al1–N13_Å": 3.06, "bonded": "Al to 2 Al and 2 Ir; N to 1 Al; N to 1 Ir"}, "after": {"eV_against_the_top_on_the_structures_mesh": -0.09, "parting_Al1–N13_Å": 3.43, "bonded": "Al to 2 Al and 2 Ir; N to 1 Al and 1 Ir; N to 1 Ir"}}, "at_the_top": {"bonds_to_the_slab_Å": {"Al1–Ir(s)": [2.44, 2.48], "Al1–Al(s)": [2.83, 2.83], "N13–Al(s)": [2.05], "N19–Ir(s)": [2.12]}, "own_bonds_Å": {"Al1–C2": 1.98, "C2–C5": 1.54, "C9–N13": 1.47, "N13–C14": 1.36, "C14–C15": 1.51, "C14–N19": 1.32, "N19–C20": 1.46}, "bader_charge_e": 0.61, "bader_charges_e": {"Al1": 1.93, "C2": -0.66, "C5": 0.03, "C9": 0.3, "N13": -1.28, "C14": 1.0, "C15": 0.02, "N19": -1.09, "C20": 0.31}, "work_function_eV": {"clean": 5.22, "with_it": 3.79}, "d_band_centre_of_the_bonded_atoms_when_clean_eV": -1.69, "largest_move_of_a_slab_atom_Å": 0.18, "wavenumbers_cm-1": "10 21 60 79 84 109 118 125 145 174 204 206 222 227 248 256 289 293 324 394 463 527 554 594 612 615 804 893 924 954 966 1003 1021 1080 1092 1098 1124 1136 1157 1209 1327 1356 1363 1374 1391 1401 1411 1419 1429 1439 1441 1455 1461 1466 1511 2871 2909 2910 2916 2917 2946 2953 2970 2971 2980 2983 2988 3018 3070", "structure_Å": "Al1 0.00 0.00 1.79; C2 0.29 -0.16 3.74; H3 -0.40 -0.91 4.16; H4 0.05 0.80 4.22; C5 1.75 -0.56 4.03; H6 2.02 -1.52 3.57; H7 1.95 -0.64 5.11; H8 2.46 0.19 3.63; C9 -3.14 0.11 2.79; H10 -4.23 0.06 2.96; H11 -2.62 0.08 3.76; H12 -2.85 -0.80 2.24; N13 -2.77 1.29 2.00; C14 -2.83 2.49 2.64; C15 -3.22 2.53 4.09; H16 -4.06 1.85 4.27; H17 -2.39 2.20 4.75; H18 -3.53 3.53 4.40; N19 -2.58 3.61 1.97; C20 -2.36 4.84 2.73; H21 -1.65 5.47 2.17; H22 -1.92 4.65 3.72; H23 -3.30 5.41 2.85; Al(s) -1.92 1.25 0.13; Al(s) 1.71 -1.22 -0.11; Ir(s) 0.75 1.27 -0.16; Ir(s) -0.95 -1.18 -0.17; Ir(s) -2.71 3.75 -0.14"}}, "doubts": ["Some of these results are doubtful; see the notes after them."], "notes_on_the_results": {"doubts": ["On a rigid slab the saddle has no imaginary mode, so its lowest one is left out of the rates."]}, "run_times": ["a search for a fragment's poses with the learned potential PET-MAD (87 atoms): 917 s on 16 vCPUs (Intel Xeon).", "a search for a step's saddles with the learned potential PET-MAD (87 atoms): 2,446 s on 16 vCPUs (Intel Xeon).", "rev-vdW-DF2 search for a saddle and its ends in our DFT code, with the learned potential PET-MAD choosing the steps, 2 runs (87 atoms): 954 to 1,073 s each on 16 vCPUs (Intel Xeon).", "rev-vdW-DF2 relaxation of a slab in our DFT code (64 atoms): 18 s on 16 vCPUs (AMD EPYC).", "rev-vdW-DF2 single point on a slab in our DFT code, with a search for lower electronic states, 3 runs (64 to 87 atoms): 13 to 172 s each on 16 vCPUs (AMD EPYC).", "r²SCAN+rVV10 single point on a slab in our DFT code, with a search for lower electronic states, 2 runs (64 to 87 atoms): 79 to 311 s each on 16 vCPUs (AMD EPYC, Intel Xeon).", "optB88-vdW single point on a slab in our DFT code, with a search for lower electronic states, 2 runs (64 to 87 atoms): 30 to 48 s each on 16 vCPUs (AMD EPYC).", "RPBE single point on a slab in our DFT code, with a search for lower electronic states, 2 runs (64 to 87 atoms): 19 to 26 s each on 16 vCPUs (AMD EPYC).", "searches for saddles and their ends with a learned potential, and not DFT (87 atoms): 38 s on one shared H100.", "rev-vdW-DF2 force constants of an adsorbate by finite differences in our DFT code, 4 runs (87 atoms): 375 to 768 s each on 16 vCPUs (AMD EPYC, Intel Xeon)."]}